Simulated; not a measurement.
{"formula": "CaAcZn2", "space_group": "Fm-3m", "property": "Bader charges", "method": {"name": "r²SCAN, with Bader's analysis of the density", "program": "our DFT code", "known_error": "In our tests on over 100 crystals, our DFT code's and VASP's mean charges of an element differed by 0.01 e in the median, and by about 0.3 e at most, in perchlorates, where our DFT code's match a calculation with all the electrons."}, "notes": ["A Bader charge is not an oxidation state: in a salt it's usually smaller, and in an alloy it also counts how the atoms share the space.", "Our own script averages the atoms' charges, and gives any maximum of the density on a bond between two like atoms of a non-metal or metalloid to those atoms.", "Electrons between the atoms, as in an electride, count as an atom's unless the density has a maximum there.", "The values leave out spin–orbit coupling."], "values": {"mean_charges_e": {"Ca": 1.3, "Ac": 1.26, "Zn": -1.28}, "mean_basin_volumes_Å3": {"Ca": 15.8, "Ac": 30.0, "Zn": 31.9}}, "structure": {"cell": {"a": 7.595}, "sites": [["Ca", "4a", 0, 0, 0], ["Ac", "4b", 0.5, 0.5, 0.5], ["Zn", "8c", 0.25, 0.25, 0.25]], "relaxed_in": "r²SCAN", "starting_structure": "a calculated one from the Materials Project"}, "ground_state": {"method": "r²SCAN", "program": "our DFT code", "energy_above_hull_meV_per_atom": 0, "magnetic_order": "none"}, "run_times": {"this_property": ["Our DFT code, r²SCAN single point with Bader charges (4 atoms, 2,000 k-points): 5 s on 4 vCPUs (AMD EPYC)."]}}